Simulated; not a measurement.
{"formula": "AcMgON", "space_group": "Pca2_1", "property": "effective masses", "method": {"name": "r²SCAN without spin–orbit coupling or phonons, as the bare bands' conductivity masses, averaged over each edge's carriers at 300 K", "program": "The DFT code and BoltzTraP2 26.3.1", "known_error": "In our tests against HSE06 with spin–orbit coupling, r²SCAN's mean masses were 8% off for the electrons of 12 semiconductors and 13% off for the holes of nine, which were mostly too light."}, "notes": ["A carrier's mass is the harmonic mean over directions.", "The distance to the next band is the least at one k-point, among the states within 0.1 eV of the edge.", "Spin–orbit coupling on its heavy atoms can change the masses markedly.", "Values are capped at 50 mₑ. A heavier mass is only rough, and the interpolation's noise can make it far too light.", "Coordinates of k are in the reciprocal axes of the conventional cell.", "The remaining notes are on the crystal's structure and ground state.", "The gap in r²SCAN is typically 20 to 30% too narrow, by our tests.", "With spin–orbit coupling a gap in r²SCAN is usually too narrow, so it needn't be nearer the real one than the gap without."], "values": {"electron_mass_mₑ": 0.86, "electron_masses_by_direction_mₑ": {"along a": 0.57, "along c": 0.58, "along b": "over 50"}, "electron_density_of_states_mass_mₑ": 1.8, "effective_density_of_conduction_states_at_300_K_per_cm3": 6.2e+19, "conduction_bottom_at": "zone-boundary point k = (0, 0.5, 0)", "distance_to_the_next_conduction_band_eV": 0.45, "hole_mass_mₑ": 0.84, "hole_masses_by_direction_mₑ": {"along c": 0.32, "along a": 3.0, "along b": 10}, "hole_density_of_states_mass_mₑ": 1.8, "effective_density_of_valence_states_at_300_K_per_cm3": 5.8e+19, "valence_top_at": "Γ", "distance_to_the_next_valence_band_eV": 0.08}, "structure": {"cell": {"a": 5.824, "b": 8.218, "c": 5.557}, "sites": [["Mg", "4a", 0.0613, 0.0984, 0], ["Ac", "4a", 0.0202, 0.6604, 0.0092], ["O", "4a", 0.1323, 0.0677, 0.6536], ["N", "4a", 0.0352, 0.6511, 0.528]], "relaxed_in": "r²SCAN", "starting_structure": "a calculated one from the Open Quantum Materials Database"}, "ground_state": {"method": "r²SCAN", "program": "dft", "energy_above_hull_meV_per_atom": 65, "magnetic_order": "none"}, "notes_on_the_results": {"notes": ["Electrons, whose edge lies at the zone-boundary point k = (0, 0.5, 0): 0.57 mₑ along a, 0.58 along c and 170 along b, with a harmonic mean of 0.86. Their density-of-states mass, with all bands and valleys, is 1.83 mₑ. At the edge's own wavevector, the next band lies 0.55 eV higher. Among the states within 0.1 eV of the edge, that vertical distance falls to about 0.45 eV."]}, "run_times": {"this_property": ["r²SCAN single point with band energies (16 atoms, 36 k-points, bands at 45 k-points): 47 s on 4 vCPUs (Intel Xeon).", "r²SCAN single point with band energies, 5 runs (16 atoms, 36 k-points): from 47 s (bands at 249 k-points) to 1.7 min (bands at 320 k-points) on 16 vCPUs (Intel Xeon), summing to 6.2 min.", "BoltzTraP2, band interpolation and Boltzmann transport (16 atoms, 8 bands, 690 irreducible k-points): 29 s on 4 vCPUs (AMD EPYC).", "Together these used 1.7 vCPU-hours."]}}